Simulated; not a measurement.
{"formula": "Ag2HgGeTe4", "space_group": "I-42m", "property": "phonon-limited electrical resistivity", "method": {"name": "An attempt at harmonic phonons and their coupling to the electrons by linear response in r²SCAN, without spin–orbit coupling", "program": "dft", "known_error": "In our tests, several metals that have been made had an imaginary phonon in PBEsol, and of the 48 that didn't, three had one in r²SCAN."}, "notes": ["The second relaxation and the linear response have no dispersion forces.", "The remaining notes are on the crystal's structure and ground state.", "r²SCAN+rVV10 puts Cu's and Ag's filled d levels too high, so such a compound's gap is typically 0.6 to 1.1 eV too narrow, and can close."], "values": {"resistivity_300K_microohm_cm": null}, "structure": {"cell": {"a": 6.333, "c": 12.622}, "sites": [["Ag", "4d", 0, 0.5, 0.25], ["Hg", "2a", 0, 0, 0], ["Ge", "2b", 0, 0, 0.5], ["Te", "8i", 0.2333, 0.2333, 0.3751]], "relaxed_in": "r²SCAN+rVV10", "starting_structure": "a calculated one from the Alexandria database"}, "ground_state": {"method": "r²SCAN+rVV10", "program": "dft", "energy_above_hull_meV_per_atom": 12, "magnetic_order": "none"}, "notes_on_the_results": {"notes": ["No value is given. Its phonons are real at the calculated wavevectors but come out imaginary between them, as they do in a crystal that is nearly unstable, or on a mesh that is too coarse. One such is 1.1i meV, at q = (0.08, 0, 0) in the reciprocal axes of the cell that is given, which may be a real instability or the interpolation's fault. There were 2 runs, in which the phonons' mesh, the k-points and the Fermi surface's mesh stood for supercells of the following widths. At 13, 38 and 102 Å, some phonons came out imaginary between the calculated wavevectors. At 18, 36 and 108 Å, the run couldn't be completed. For the linear response, the crystal was first relaxed again in r²SCAN, where its volume is 2.1% larger. Spin–orbit coupling is left out, which may matter with Hg."]}, "run_times": {"this_property": ["r²SCAN single point, 2 runs (8 atoms): 14 s (36 k-points) and 44 s (392 k-points) on 4 vCPUs (Intel Xeon).", "r²SCAN relaxation (8 atoms, 147 k-points, 5 steps): 39 s on 4 vCPUs (Intel Xeon).", "r²SCAN DFPT electron–phonon coupling with its ground state, Boltzmann resistivity and Eliashberg equations, stopped early after an imaginary phonon (8 atoms, 243 k-points, 9-point q-mesh): 86 min on 60 vCPUs (Intel Xeon).", "r²SCAN DFPT electron–phonon coupling with its ground state, Boltzmann resistivity and Eliashberg equations, stopped by an error (8 atoms, 128 k-points, 16-point q-mesh): 2.3 h on 60 vCPUs (Intel Xeon).", "Together these used 226 vCPU-hours."]}}